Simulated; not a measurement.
{"formula": "K3HoOs2O9", "space_group": "P-3m1", "property": "band gap", "method": {"name": "HSE06, without phonons or spin–orbit coupling", "program": "our DFT code", "known_error": "In our tests HSE06 left no gap in two magnets that are measured to have one of about 1 eV or more."}, "notes": ["The calculation keeps the crystal's symmetry, so it could miss a gap that needs orbitals or charges to order, or atoms to pair.", "Spin–orbit coupling, which is left out, can open a gap in a partly filled 4d or 5d shell.", "An atomic sphere holds only a third to three quarters of a 4d or 5d ion's spin.", "The remaining notes are on the crystal's structure and ground state.", "Ho is calculated as trivalent, with its 4f electrons held in the core, so their moment and levels are left out. Its PAW file is pslibrary's, regenerated with an added f projector that was set by agreement with VASP.", "Without a U, r²SCAN can turn an insulating oxide or halide with moments into a metal.", "The ground state's values with spin–orbit coupling are our DFT code's without it, plus the changes that VASP finds in r²SCAN, since our DFT code can't add it with our PAW files that hold 4f electrons in the core.", "r²SCAN can give a metal moments that are too large, or that the real one lacks, and can choose the wrong order."], "caution": "Some of these results are doubtful; see the notes after them.", "structure": {"cell": {"a": 5.66, "c": 7.013}, "sites": [["K", "1a", 0, 0, 0], ["K", "2d", "1/3", "2/3", 0.3361], ["Ho", "1b", 0, 0, 0.5], ["Os", "2d", "1/3", "2/3", 0.846], ["O", "3e", 0.5, 0, 0], ["O", "6i", 0.1785, 0.8215, 0.6907]], "relaxed_in": "r²SCAN", "starting_structure": "a calculated one from the Alexandria database"}, "values": {"band_gap_eV": 0.0, "sizes_of_the_largest_moments_within_atomic_spheres_μB": {"Os": 0.69}}, "ground_state": {"method": "r²SCAN", "program": "our DFT code", "energy_above_hull_meV_per_atom": 0, "band_gap_eV": 0.0, "band_gap_with_spin_orbit_eV": 0.0, "magnetic_order_without_4f_moments": "antiferromagnetic", "kind_of_order_is_decided_in_this_method": false}, "notes_on_the_results": {"notes": ["HSE06's state is the lower of two that were found with the d or f orbitals filled differently, by 4 meV per atom.", "The remaining notes are on the crystal's structure and ground state.", "The magnetic order is undecided, since the lowest states are too close to rank with confidence."]}, "run_times": {"this_property": ["Our DFT code, HSE06 single point with band energies, 2 runs (30 atoms, 50 k-points, bands at 8 k-points, spin-polarised): 15 to 22 min each on 32 vCPUs.", "Our DFT code, PBEsol+U single point, 4 runs (30 atoms, 9 k-points, spin-polarised): 30 to 54 s each on 4 vCPUs (Intel Xeon), summing to 2.5 min.", "Our DFT code, PBEsol+U search for the lowest filling of the orbitals (30 atoms, 9 k-points, spin-polarised, light settings): 3.9 min on 4 vCPUs (Intel Xeon).", "Together these used 20 vCPU-hours."]}}